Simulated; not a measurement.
{"formula": "Sr2V(BO3)2", "space_group": "R-3m", "property": "magnetic ground state among collinear orders", "method": {"name": "r²SCAN+U (U = 1 eV on V)", "program": "dft", "known_error": "On oxides and halides with a U in our tests, it told rightly whether a magnet has a net moment or is an antiferromagnet in 158 of 184, missed measured ordered moments by 0.3 μB on average, and gave an order to 10 of 11 that really have none. Its competing phases and elements may have used any of our builds. Put on one zero, their energies agreed within 0.13 meV per atom in nine of ten, but about one magnetic run in fifty ended in another state."}, "notes": ["The moments are spins alone, and a site's is that within a sphere whose radius is about 0.4 of its atom's shortest bond.", "In our tests on oxides, the gap in r²SCAN with a U missed measured ones by 0.5 eV on average, and was about as often too wide as too narrow.", "The nearest spins form triangles, whose three spins can't all be opposed. So a non-collinear order, which this search leaves out, may be lower."], "caution": "Some of these results are doubtful; see the notes after them.", "values": {"magnetic_order": "antiferromagnetic", "kind_of_order_is_decided_in_this_method": true, "net_moment_μB_per_formula_unit": 0.0, "site_moments_μB": {"V": [2.25, -2.25]}, "list_of_orders": [{"order": "the ground state's order (spins opposed in 2/3 of the V–V pairs at 5.21 Å and 2/3 at 6.24 Å)", "energy_meV_per_magnetic_atom": -3.4}, {"order": "spins opposed in 2/3 of the V–V pairs at 5.21 Å and 1/3 at 6.24 Å", "energy_meV_per_magnetic_atom": -2.8}, {"order": "spins opposed in none of the V–V pairs at 5.21 Å and all at 6.24 Å", "energy_meV_per_magnetic_atom": -1.6}, {"order": "parallel spins", "energy_meV_per_magnetic_atom": 0}]}, "structure": {"cell": {"a": 5.206, "c": 16.4}, "sites": [["Sr", "6c", 0, 0, 0.219], ["V", "3a", 0, 0, 0], ["B", "6c", 0, 0, 0.4166], ["O", "18h", 0.1528, 0.8472, 0.5825]], "relaxed_in": "r²SCAN+U (U = 1 eV on V)", "starting_structure": "a calculated one from the Alexandria database"}, "ground_state": {"method": "r²SCAN+U", "program": "dft", "energy_above_hull_meV_per_atom": 12}, "notes_on_the_results": {"notes": ["By their coarse meshes of k-points, the list's energies can be several meV off.", "The lowest calculated mixture of competing phases rests on the fitted energy of V, with which that metal's compounds are usually off by 0.1 eV for each of its atoms, and seldom by over 0.3. Alloys and other metal-rich compounds of V are left out in r²SCAN+U, and one of them might lower the mixture.", "Spins are opposed in 2/3 of the V–V pairs at 5.21 Å and in 2/3 at 6.24 Å. The spins form alternating (012) layers, 4.0 Å apart.", "This is the lowest state found from five collinear starts. The list's distances and energies, per V, are from rougher runs with fewer k-points, on the structure relaxed from parallel spins. With the full k-points, and relaxed only where that promised a gain, this state lies 3.4 meV per V below parallel spins. Relaxing this order promised next to no gain, so its structure is the one to which the parallel start relaxed. The list leaves out the state without moments, which lies at +3158."]}}